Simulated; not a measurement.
{"formula": "Gd2Re3B6", "space_group": "C2/c", "property": "plasma frequency and Fermi velocity", "method": {"name": "r²SCAN", "program": "The DFT code and BoltzTraP2 26.3.1", "known_error": "In our tests on 28 metals, its plasma frequencies missed the measured ones by 13% in the median and were mostly too high, most of all in the magnets Fe and FeSn, at 1.7 and 2.6 times the measured."}, "notes": ["BoltzTraP2 interpolated the bands from 4514 irreducible k-points. The sums over the Fermi surface are at 300 K, without spin–orbit coupling. The plasma frequency is Drude's, unscreened. All electrons are taken to have one mean free path λ, which isn't calculated. Correlations that make electrons heavier are left out.", "These are the figures of the magnetic order that is given, and can change much with that order.", "The remaining notes are on the crystal's structure and ground state.", "r²SCAN can choose the wrong magnetic order in a metal."], "caution": "The crystal's structure or ground state is in some doubt; see the notes after the results.", "structure": {"cell": {"a": 6.779, "b": 10.438, "c": 7.507, "beta": 91.06}, "sites": [["Gd", "8f", 0.229, 0.1728, 0.1761], ["Re", "4e", 0, 0.9131, 0.25], ["Re", "8f", 0.1014, 0.4086, 0.4114], ["B", "8f", 0.1039, 0.0462, 0.4655], ["B", "8f", 0.1271, 0.2138, 0.5207], ["B", "8f", 0.1995, 0.4517, 0.1307]], "relaxed_in": "r²SCAN", "starting_structure": "a calculated one from the Open Quantum Materials Database"}, "values": {"plasma_frequency_eV": 2.22, "rms_fermi_velocity_1e5_m_per_s": 2.51, "resistivity_times_mean_free_path_1e-16_ohm_m2": 27.3, "lowest_plasma_frequency_eV": 1.9, "highest_plasma_frequency_eV": 2.66, "resistivity_times_mean_free_path_along_best_axis_1e-16_ohm_m2": 20.3, "resistivity_times_mean_free_path_along_worst_axis_1e-16_ohm_m2": 36.2, "spin_polarisation_of_current_percent": 15}, "ground_state": {"method": "r²SCAN", "program": "dft", "energy_above_hull_meV_per_atom": 0, "magnetic_order": "ferromagnetic", "kind_of_order_is_decided_in_this_method": false}, "notes_on_the_results": {"notes": ["The plasma frequency is 2.66 eV at 18° from [10−1], 2.04 at 24° from the normal to the bc plane and 1.90 along b, with a root mean square of 2.22.", "The resistivity times λ is 20.3 × 10⁻¹⁶ Ω m² at 19° from c, 30.3 at 19° from the normal to the bc plane and 36.2 along b, with a harmonic mean of 27.3.", "The mean plasma frequency is 1.68 eV for the majority spin and 1.45 eV for the minority spin, which add in squares. In these sums the two spins have 0.19 and 0.17 states per eV and atom, with root-mean-square velocities of 2.63 and 2.36 × 10⁵ m/s. With one relaxation time, the current's spin polarisation is 15%, in favour of the majority spin.", "The remaining notes are on the crystal's structure and ground state.", "The magnetic order is undecided, since the lowest states are too close to rank with confidence."]}, "run_times": {"this_property": ["r²SCAN single point with band energies, 33 runs (22 atoms, 360 k-points, spin-polarised): from 44 s (bands at 294 k-points) to 99 s (bands at 301 k-points) on 16 vCPUs (AMD EPYC), summing to 42 min.", "BoltzTraP2, band interpolation and Boltzmann transport, 4 runs (22 atoms): from 3 s (12 bands, 84 irreducible k-points) to 15 s (13 bands, 1,720 irreducible k-points) on 4 vCPUs (Intel Xeon), summing to 25 s.", "BoltzTraP2, band interpolation and Boltzmann transport (22 atoms, 13 bands, 4,514 irreducible k-points): 1.7 min on 32 vCPUs (AMD EPYC).", "Together these used 12 vCPU-hours."]}}